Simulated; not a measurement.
{"formula": "As2Te3", "space_group": "R-3m", "property": "a calculation that gave no result", "of": {"calculation": "a search for hops corrected by DFT", "settings": {"ion": "Te", "by": "vacancy", "directions": 1}}, "method": {"name": "a search for hops corrected by DFT, for the crystal as relaxed in r²SCAN+rVV10", "program": "UPET 0.3.1, and the DFT code"}, "notes": ["The remaining notes are on the crystal's structure and ground state.", "A real form can lie above another if it is made at high pressure or temperature. DFT can also misrank two forms, as r²SCAN puts rutile above anatase, and hcp Co above bcc."], "caution": "The crystal's structure or ground state is in some doubt; see the notes after the results.", "structure": {"cell": {"a": 4.048, "c": 29.965}, "sites": [["As", "6c", 0, 0, 0.3949], ["Te", "3a", 0, 0, 0], ["Te", "6c", 0, 0, 0.2188]], "relaxed_in": "r²SCAN+rVV10", "starting_structure": "a calculated one from the Materials Project"}, "ground_state": {"method": "r²SCAN+rVV10", "program": "dft", "energy_above_hull_meV_per_atom": 17, "magnetic_order": "none"}, "notes_on_the_results": {"notes": ["No barrier is given for Te by vacancies, since DFT didn't settle the saddle in 10 steps from the learned potential's structure. The search ran in the learned potential PET-MAD, in a supercell of 80 atoms that repeats every 13.7 Å, with the crystal's lattice held. The vacancy is made by removing Te²⁻, against a uniform background charge. The crystal's gap is too narrow to tell whether the vacancy keeps that charge, or passes some of it to the bands. As the potential relaxes it in this supercell, without DFT, the vacancy is lowest at Te1. It is 0.06 eV higher at Te2. In r²SCAN+rVV10, Te1 is the lowest, and Te2 is 0.03 eV higher. Energies are counted from the vacancy's lowest form, and the potential's values, in the same supercell, are in brackets. Those values and all of the potential's other figures below come from structures that the potential relaxed and DFT didn't. The vacancy's hop calculated in r²SCAN+rVV10 is one from Te2 to Te2, of 3.90 Å, with its saddle at 0.32 eV (0.72). DFT's steps broke off before they had settled the saddle at 0.32 eV, so that energy is only the last step's, and is no result. The potential's own energies, on structures that it relaxed and DFT didn't, give 0.72 eV in this supercell. Taken as they stand, DFT's give a path in the ab plane at 0.32 eV. That figure comes from a run that broke down, so it is no result. In the supercell the potential has 0.72 eV for the saddle that limits its own easiest path, and on the same structures, with no atom moved, a second potential, PET-OMat, has 0.93 eV.", "The remaining notes are on the crystal's structure and ground state.", "The crystal lies 17 meV per atom above another structure of this formula, a measured one (COD 9017478) in space group C2/m, whose strongest bonds, judged by their lengths, form chains.", "In r²SCAN+rVV10, a gap as narrow as this crystal's is often half the real one, or less."]}, "run_times": {"this_calculation": ["The learned potential PET-MAD, relaxations and nudged elastic bands for a vacancy's hops, then single points of the smaller cell in PET-OMat (79 atoms, at least 6 paths, minima and saddles relaxed again with 319 atoms): 5.1 min on 16 vCPUs (AMD EPYC).", "The learned potential PET-MAD, finite-difference Hessian to precondition DFT's steps, 3 runs (79 atoms): 42 to 46 s each on 4 vCPUs (Intel Xeon), summing to 2.2 min.", "r²SCAN+rVV10 single point, 25 runs (79 atoms, 4 k-points, charged cell): 21 to 46 s each on 16 vCPUs (AMD EPYC), summing to 13 min.", "Together these used 5.1 vCPU-hours."]}}